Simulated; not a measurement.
{"formula": "WMoRhPt", "space_group": "Pmmm", "property": "plasma frequency and Fermi velocity", "method": {"name": "r²SCAN", "program": "The DFT code and BoltzTraP2 26.3.1", "known_error": "In our tests on 28 metals, its plasma frequencies missed the measured ones by 13% in the median and were mostly too high, most of all in the magnets Fe and FeSn, at 1.7 and 2.6 times the measured."}, "notes": ["BoltzTraP2 interpolated the bands from 1377 irreducible k-points. The sums over the Fermi surface are at 300 K, without spin–orbit coupling. The plasma frequency is Drude's, unscreened. All electrons are taken to have one mean free path λ, which isn't calculated. Correlations that make electrons heavier are left out."], "values": {"plasma_frequency_eV": 6.22, "rms_fermi_velocity_1e5_m_per_s": 5.92, "resistivity_times_mean_free_path_1e-16_ohm_m2": 8.48, "lowest_plasma_frequency_eV": 5.03, "highest_plasma_frequency_eV": 6.74, "resistivity_times_mean_free_path_along_best_axis_1e-16_ohm_m2": 7.24, "resistivity_times_mean_free_path_along_worst_axis_1e-16_ohm_m2": 12.5}, "structure": {"cell": {"a": 3.839, "b": 3.843, "c": 4.03}, "sites": [["W", "1a", 0, 0, 0], ["Mo", "1f", 0.5, 0.5, 0], ["Rh", "1d", 0.5, 0, 0.5], ["Pt", "1g", 0, 0.5, 0.5]], "relaxed_in": "r²SCAN", "starting_structure": "a calculated one from the Alexandria database"}, "ground_state": {"method": "r²SCAN", "program": "dft", "energy_above_hull_meV_per_atom": 41, "magnetic_order": "none"}, "notes_on_the_results": {"notes": ["The plasma frequency is 6.74 eV along a, 6.72 along b and 5.03 along c, with a root mean square of 6.22. On their own k-mesh, these sums have 0.63 states per eV and atom at the Fermi level.", "The resistivity times λ is 7.24 × 10⁻¹⁶ Ω m² along a, 7.36 along b and 12.5 along c, with a harmonic mean of 8.48."]}, "run_times": {"this_property": ["r²SCAN single point with band energies, 4 runs (4 atoms, 686 k-points): from 14 s (bands at 219 k-points) to 19 s (bands at 320 k-points) on 4 vCPUs (AMD EPYC), summing to 63 s.", "r²SCAN single point with band energies (4 atoms, 686 k-points, bands at 1,377 k-points): 9 s on 16 vCPUs (AMD EPYC).", "BoltzTraP2, band interpolation and Boltzmann transport, 3 runs (4 atoms): from 11 s (8 bands, 219 irreducible k-points) to 24 s (8 bands, 1,377 irreducible k-points) on 4 vCPUs (AMD EPYC), summing to 48 s.", "Together these used 9.8 vCPU-minutes."]}}